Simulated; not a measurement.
{"formula": "NbIr3", "space_group": "Pm-3m", "property": "shifts of the vibrations at Γ with pressure", "method": {"name": "harmonic modes at Γ, from force constants by perturbation theory in r²SCAN, in cells with 2% less and more volume, with the shape and atoms relaxed", "program": "The DFT code, with our own scripts for the modes and their slopes", "known_error": "In our only test on a metal, Sb, the slope was nearly twice the measured one, while in 14 insulators without moments, half of 62 measured slopes, all under 10 cm⁻¹ per GPa, were met within 0.4."}, "notes": ["A Grüneisen parameter is −d ln ν/d ln V, and a slope is that times the frequency over the bulk modulus, both at zero pressure and 0 K.", "In our tests, two codes' Grüneisen parameters differed by up to 0.15 for lines above 170 cm⁻¹, and mostly by up to 0.4 for those from 90 to 150, and none under 90 was compared. For a line near 90 cm⁻¹ that pressure softens fast, they were −5.9 and −4.4.", "The k-points can move a metal's low modes far: in our tests a denser mesh raised one by half in one metal, and made a large imaginary one real in another.", "The values leave out spin–orbit coupling.", "The remaining notes are on the crystal's structure and ground state.", "A real form can lie above another if it is made at high pressure or temperature. DFT can also misrank two forms, as r²SCAN puts rutile above anatase, and hcp Co above bcc."], "caution": "Some of these results are doubtful; see the notes after them.", "structure": {"cell": {"a": 3.899}, "sites": [["Nb", "1a", 0, 0, 0], ["Ir", "3c", 0, 0.5, 0.5]], "relaxed_in": "r²SCAN", "starting_structure": "a measured one from the Crystallography Open Database"}, "values": {"highest_mode_slope_cm-1_per_GPa": 1.5, "highest_mode_gruneisen_parameter": 3.0, "least_gruneisen_parameter_of_modes_from_50_cm-1": 2.7, "modes": [{"frequency_cm-1": 136, "symmetry": "T2u", "allowed_in": "neither Raman nor infrared", "gruneisen_parameter": 2.7, "slope_cm-1_per_GPa": 1.1, "kinetic_energy_and_motion": "Ir 100%"}, {"frequency_cm-1": 155, "symmetry": "T1u", "allowed_in": "infrared", "gruneisen_parameter": 3.6, "slope_cm-1_per_GPa": 1.7, "kinetic_energy_and_motion": "Nb 84%, Ir 16%"}, {"frequency_cm-1": 169, "symmetry": "T1u", "allowed_in": "infrared", "gruneisen_parameter": 3.0, "slope_cm-1_per_GPa": 1.5, "kinetic_energy_and_motion": "Ir 98%"}], "bulk_modulus_GPa": 338}, "ground_state": {"method": "r²SCAN", "program": "dft", "energy_above_hull_meV_per_atom": 9, "magnetic_order": "none"}, "notes_on_the_results": {"notes": ["If it's really a metal, free electrons largely hide the infrared lines.", "A separate calculation of its harmonic spectrum, by frozen waves, found no imaginary mode at its own wavevectors.", "The remaining notes are on the crystal's structure and ground state.", "The crystal lies 9 meV per atom above another structure of this formula, one built by analogy with a form of NbRh₃, in space group P6_3/mmc."]}, "run_times": {"this_property": ["r²SCAN relaxation in a fixed cell, 3 runs (4 atoms, 3,456 k-points, 1 step): 8 s each on 4 vCPUs (AMD EPYC), summing to 24 s.", "r²SCAN DFPT Γ-point phonons with their ground state, 3 runs (4 atoms, 3,456 k-points): 2.1 to 2.3 min each on 16 vCPUs (AMD EPYC), summing to 6.7 min.", "Together these used 1.8 vCPU-hours."]}}